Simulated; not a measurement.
{"formula": "V2Mo5", "space_group": "C2/m", "property": "phonon-limited electrical resistivity", "method": {"name": "Harmonic phonons and their coupling to the electrons by linear response in r²SCAN, without spin–orbit coupling, and then the Boltzmann equation, whose result our own script scales to the converged plasma energy", "program": "dft", "known_error": "In our tests it gave 0.35 to 1.6 times the measured resistivities of 37 compounds, and typically 0.85 times."}, "notes": ["Its metals are perfectly ordered here, and a real alloy of them may not be. The resistivity is the ordered model's. Scattering by disorder is left out, and can far outweigh the phonons', so the disordered alloy's may be many times higher.", "The mesh of phonons stands for a supercell 11 Å wide. The electrons' smearing of 0.4 eV, with which the phonons were calculated, can hide a weak charge-density wave. For the sums over the Fermi surface, the phonons and their coupling were interpolated onto a much denser mesh.", "The resistivity that is given without an axis is the inverse of the conductivity's mean over directions, the mean free path is a mean too, and the plasma energy a root mean square.", "In our tests on 20 superconductors, λ in r²SCAN was typically 1.5 times the value inferred from experiment."], "caution": "Some of these results are doubtful; see the notes after them.", "structure": {"cell": {"a": 9.796, "b": 3.102, "c": 6.929, "beta": 98.04}, "sites": [["V", "4i", 0.4293, 0, 0.2873], ["Mo", "2a", 0, 0, 0], ["Mo", "4i", 0.1418, 0, 0.4297], ["Mo", "4i", 0.2858, 0, 0.8565]], "relaxed_in": "r²SCAN", "starting_structure": "a calculated one from the Alexandria database"}, "values": {"resistivity_300K_microohm_cm": 5.6, "principal_resistivity_300K_microohm_cm": [5.1, 5.8, 6.0], "directions_of_principal_resistivity": ["along b", "at 2° to c", "at 6° to a"], "resistivity_rise_300K_percent_per_K": 0.39, "resistivity_77K_microohm_cm": 0.52, "resistivity_of_8nm_wire_along_best_of_three_axes_300K_microohm_cm": 15, "current_weighted_mean_free_path_300K_nm": 15, "drude_lifetime_300K_fs": 17, "electronic_thermal_conductivity_by_wiedemann_franz_300K_W_per_m_K": 130, "plasma_energy_eV": 7.1, "principal_plasma_energy_eV": [6.9, 7.0, 7.3], "directions_of_principal_plasma_energy": ["at 11° to a", "at 19° to c", "along b"], "root_mean_square_fermi_speed_1e6_m_per_s": 0.74, "states_of_both_spins_at_fermi_level_per_eV_per_atom": 0.52, "electron_phonon_coupling_lambda": 0.27, "transport_electron_phonon_coupling": 0.27, "phonon_energy_below_which_half_of_the_transport_coupling_lies_meV": 28, "phonon_energy_below_which_half_of_the_resistivity_at_77K_lies_meV": 24}, "ground_state": {"method": "r²SCAN", "program": "dft", "energy_above_hull_meV_per_atom": 2, "magnetic_order": "none"}, "notes_on_the_results": {"notes": ["In μΩ cm, the resistivity is 1207 times the transport coupling, λ_tr, over the square of the plasma energy in eV, times 0.91 for how fully 300 K excites the phonons, and times 0.95 for the rest: the current favours the states that scatter least, and the bands change within kT of the Fermi level. The rise with temperature and the value at 77 K are by Ziman's formula, which at 77 K lay 10 to 80% above the full Boltzmann equation in our tests.", "The wire is a square one along b, the best of three directions at right angles, whose walls scatter every electron diffusely. Wires in other directions may differ: in our two tests on cubic metals, they gave up to 7% more in NiAl, and about twice as much in ReO₃.", "The mean free path isn't scaled to the converged plasma energy, and its convergence with the mesh for the Fermi surface wasn't checked. With an eighth of the points on the mesh for the Fermi surface, the resistivity comes out within 1%, and the wire's differs by under 1%. The full mesh's density of states is within 3% of the converged one. The phonons' own mesh wasn't refined. At q = (0, 0, 0.5), q = (0.5, 0.5, 0) and q = (1, 0, −0.5) in the reciprocal axes of the cell that is given, where a distortion would double the primitive cell, the phonons are merely interpolated, so an instability there could be missed."]}, "run_times": {"this_property": ["r²SCAN single point (7 atoms, 96 k-points): 10 s on 4 vCPUs (Intel Xeon).", "r²SCAN single point (7 atoms, 960 k-points): 16 s on 16 vCPUs (Intel Xeon).", "r²SCAN relaxation (7 atoms, 384 k-points, 5 steps): 10 s on 16 vCPUs (Intel Xeon).", "r²SCAN DFPT electron–phonon coupling with its ground state, Boltzmann resistivity and Eliashberg equations (7 atoms, 324 k-points, 12-point q-mesh, 6,144-point fine k- and q-mesh): 2.2 h on 60 vCPUs (Intel Xeon).", "Together these used 129 vCPU-hours."]}}